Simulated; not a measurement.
{"property": "core-level binding energies and their shifts (XPS)", "surface": "α-cristobalite SiO₂(101) with 4.9 single silanols per nm²", "species": "What this step leaves on the surface.", "step": "Co-reactant's ligand exchange, on α-cristobalite SiO₂(101) with 4.9 single silanols per nm²: first Si(nPr)(OMe)₃ binds at O–H and loses OMe as MeOH; and in this step H₂O replaces the grafted group's nPr with OH, releasing C₃H₈", "equation": "O–Si(nPr)(OMe)₂* + H₂O → O–Si(OH)(OMe)₂* + C₃H₈", "notation": "A star marks what is bound to the surface. The atoms before a grafted atom count the surface's hydrogens that its ligands have taken, and it may be bonded to more. nPr is propyl and OMe is methoxo.", "molecules": ["Si(nPr)(OMe)₃, trimethoxy(propyl)silane", "H₂O, water", "C₃H₈, propane"], "structure_from": "r²SCAN+rVV10 in our DFT code relaxed it, after a search with a learned potential. In that functional the step's energy is -1.15 eV, where a negative one is downhill. That doesn't show that the step occurs, and the product may have lower forms.", "series": ["Core levels after a step on α-cristobalite SiO₂(101) with 4.9 single silanols per nm²: first Si(OMe)₃L binds at O–H and loses OMe as MeOH; and in this step H₂O replaces the grafted group's L with OH, releasing HL, changing the ligand L", "Core levels after a step on α-cristobalite SiO₂(101) with 4.9 single silanols per nm²: first Si(nPr)(OMe)₃ binds at O–H and loses OMe as MeOH; and in this step H₂O replaces the grafted group's L with OH, releasing HL, changing which ligand L reacts"], "slab": "The slab was cut from the bulk crystal, with two sheets of tetrahedra. Its lowest layers are held at the bulk's places, and their cut bonds are capped with H. Its top was annealed with the learned potential PET-MAD-S 1.6, and r²SCAN+rVV10 then chose among several forms. Here its cell has 67 O, 33 Si, 22 H and 2 C in all, on 1.63 nm², which makes 0.61 of the added species per nm².", "definition": "A binding energy is the energy that takes one electron out of that atom's core shell, with the other electrons relaxed and the nuclei held, as in the main line of an X-ray photoelectron spectrum (XPS). It counts from the clean face's vacuum level, with the substrate's own lines held where they are on the clean face, as spectra are aligned in practice. A measured spectrum counts from the sample's Fermi level, and so lies several eV lower, so it's the distances between the lines here, the substrate's included, that compare with one. A shift is this line less the other, so that a positive one is a higher binding energy. Its initial-state part is the change in the depth of the shell's Kohn–Sham level without a hole, and its final-state part is the rest, which is negative where the hole is better screened. Satellites, multiplets and vibrations are left out.", "method": "Plane-wave PAW DFT in VASP 6.6.1, in r²SCAN, HSE06 and PBEsol, all on that one structure, with a cutoff of 450 eV, real-space projectors, Gaussian smearing of 0.05 eV, the Γ point, and the Coulomb kernel cut off across the vacuum. The PAW files are O, Si_GW, H and C. Each energy is the difference of two self-consistent total energies, with and without the hole (ΔSCF). The hole is spherical and has no spin, and the rest of the core is frozen. The runs have no spin. The electron leaves the slab. Our own classical correction turns the thin slab, with a hole in every cell, into a thick solid with one hole. It treats the hole as a charge in a layered dielectric (after Komsa and Pasquarello, Phys. Rev. Lett. 110, 095505, 2013), whose permittivity is the slab's own answer to a field in r²SCAN. With a hole the bands' fillings are held, with few or no empty bands, so VASP's warnings of too few bands and of their order are expected. The energy is minimised until a step gains under 3 meV, or for at most 16 steps (twice, if those still gain over 30), in PBEsol from the ground state's orbitals, and then in each other functional from the last one's. That aims at the state which grows out of the ground state, though where the hole pulls an empty level down, electrons can drift into it. Charges are Bader's, from critic2, and count the hole's own. They're only a rough guide to a shift, since a hole makes its atom's basin swell, and the border between two atoms of one element moves easily. So a species' gain of Bader electrons overstates what the hole draws from the slab, most of all where its atom is bonded to the surface. A bond here is a distance within about 0.4 Å of the sum of two covalent radii. For H that is 0.3 Å, so a line's fragment may be named without an H that bridges to the surface.", "scale": "The calculation gives only differences, so each functional is made to match one measured line of each element, which no shift depends on: Si 2p3/2 at 107.1 eV in SiH4 gas (our estimate from the 107.3 eV that Ozaki et al., 2016 give for Si 2p, which we take for the doublet's centre); O 1s at 539.9 eV in H2O gas (as given by Ozaki et al., 2016); C 1s at 290.84 eV in CH4 gas (as given by Wang and Chong, 2025).", "known_errors": "Our lab check was on OH, water and small molecules on oxides, half of them on TiO₂. r²SCAN missed 14 measured shifts between two lines of one element in one sample by 0.30 eV on average, or 11% of their mean size (HSE06 by 0.31 eV and PBEsol by 0.29 eV), and by 1.1 at most, and had the right sign in 14 of the 14 of 0.2 eV or more. It missed 4 distances between lines of unlike elements by 0.34 eV on average, or 0.16% (HSE06 by 0.26 eV and PBEsol by 0.53 eV), and by 0.5 at most. That met our own marks. It had no case like this one, with such a species on this sort of substrate, so these values' errors may be larger. On the molecules by which we chose the PAW files, r²SCAN's shifts differed on average from those of all-electron PySCF, whose whole core relaxes, by 0.18 eV for Si (7%; 6 molecules; 0.11 eV in the final-state part alone), 0.03 eV for O (2%; 8 molecules; 0.05 eV in the final-state part alone) and 0.05 eV for C (1%; 10 molecules; 0.03 eV in the final-state part alone). In tests on a few insulators and semiconductors, a line moved by 0.03 eV on average and 0.16 at most with the holes twice as far apart, at the same coverage (21 holes, in PBEsol); by 0.03 eV on average and 0.10 at most with a thicker slab (9 holes, in PBEsol); by 0.01 eV on average and 0.08 at most with a finer k-mesh (15 holes, in PBEsol); by 0.03 eV on average and 0.13 at most with a cutoff of 600 eV and exact projectors (9 holes, in r²SCAN). Between our thin slabs of one compound, the distance of the substrate's own lines from each other varies by up to about 0.4 eV (0.7 in SrTiO₃). No shift of a surface species from a free molecule was checked against measurements, and such a one also has the error of the face's vacuum level. The lines are for this coverage, and include the field of the species in the other cells. In three PBEsol tests outside metals, a quarter of the coverage moved a line by 0.14 to 0.37 eV, or 14 to 27% of the species' change to the vacuum level. A line also depends on its structure: bonds 0.02 Å shorter moved one molecule's Hf 4f by 0.22 eV.", "substrate": {"about": "Its own lines are of a hole on one atom near the clean slab's middle, which is only 4 Å under its outermost atoms, moved by their initial-state shifts to the mean of that element's atoms there.", "binding_energy_eV": {"Si 2p3/2": {"r²SCAN": 108.64, "HSE06": 108.69, "PBEsol": 108.4}, "O 1s": {"r²SCAN": 537.97, "HSE06": 537.95, "PBEsol": 537.94}}, "electronic_permittivity_in_the_slab's_middle_in_r²SCAN": 2.2, "change_of_the_vacuum_level_from_the_clean_face's_in_r²SCAN_eV": -0.12}, "lines": [{"line": "Si 2p3/2", "atom": "Si1", "which_is": "Si in C2H7O3Si, bonded to 3 O, and to O of the surface", "atoms_like_it_with_itself": 1, "bond_lengths_ang": {"O": [1.61, 1.63, 1.64], "surface O": [1.62]}, "height_over_the_clean_face's_outermost_heavy_atom_ang": 1.1, "binding_energy_eV": {"r²SCAN": 108.36, "HSE06": 108.4, "PBEsol": 108.16}, "shifts": [{"from": "the substrate's own line", "eV": {"r²SCAN": -0.29, "HSE06": -0.29, "PBEsol": -0.25}, "initial-state_part_in_r²SCAN_eV": -0.45, "final-state_part_in_r²SCAN_eV": 0.16}, {"from": "free Si(nPr)(OMe)3's Si bonded to 3 O and C", "eV": {"r²SCAN": 1.23, "HSE06": 1.23, "PBEsol": 1.12}, "initial-state_part_in_r²SCAN_eV": 1.55, "final-state_part_in_r²SCAN_eV": -0.32}], "in_r²SCAN": {"bader_charge_without_and_with_the_hole_e": [3.21, 3.45], "species'_gain_of_bader_electrons_with_the_hole": 0.22, "correction_for_the_hole's_images_already_included_eV": 2.17}}, {"line": "O 1s", "atom": "O2", "which_is": "O in C2H7O3Si, bonded to H and Si", "atoms_like_it_with_itself": 1, "bond_lengths_ang": {"H": [0.97], "Si": [1.64]}, "hydrogen_bonds": ["accepted from O, 1.78 Å from the H", "donated to O, 2.03 Å from the H"], "height_over_the_clean_face's_outermost_heavy_atom_ang": 1.2, "binding_energy_eV": {"r²SCAN": 538.51, "HSE06": 538.5, "PBEsol": 538.5}, "shifts": [{"from": "the substrate's own line", "eV": {"r²SCAN": 0.54, "HSE06": 0.55, "PBEsol": 0.55}, "initial-state_part_in_r²SCAN_eV": 0.08, "final-state_part_in_r²SCAN_eV": 0.46}, {"from": "free H2O's O bonded to 2 H", "eV": {"r²SCAN": -1.39, "HSE06": -1.4, "PBEsol": -1.4}, "initial-state_part_in_r²SCAN_eV": 0.66, "final-state_part_in_r²SCAN_eV": -2.05}], "in_r²SCAN": {"bader_charge_without_and_with_the_hole_e": [-1.49, -0.91], "species'_gain_of_bader_electrons_with_the_hole": 0.15, "correction_for_the_hole's_images_already_included_eV": 2.16}}, {"line": "C 1s", "atom": "C3", "which_is": "C in C2H7O3Si, bonded to 3 H and O", "atoms_like_it_with_itself": 2, "bond_lengths_ang": {"H": [1.09, 1.09, 1.09], "O": [1.43]}, "height_over_the_clean_face's_outermost_heavy_atom_ang": 1.7, "binding_energy_eV": {"r²SCAN": 292.12, "HSE06": 292.15, "PBEsol": 292.04}, "shifts": [{"from": "free Si(nPr)(OMe)3's C bonded to 3 H and O (the mean of 3 such atoms, at 292.16 eV in r²SCAN, which lie from 292.09 to 292.29)", "eV": {"r²SCAN": -0.04, "HSE06": -0.03, "PBEsol": -0.07}, "initial-state_part_in_r²SCAN_eV": 0.54, "final-state_part_in_r²SCAN_eV": -0.58}], "in_r²SCAN": {"bader_charge_without_and_with_the_hole_e": [0.45, -0.56], "species'_gain_of_bader_electrons_with_the_hole": 0.08, "correction_for_the_hole's_images_already_included_eV": 2.23}}, {"line": "O 1s", "atom": "O4", "which_is": "O in C2H7O3Si, bonded to C and Si", "atoms_like_it_with_itself": 2, "bond_lengths_ang": {"C": [1.43], "Si": [1.61]}, "height_over_the_clean_face's_outermost_heavy_atom_ang": 2.2, "binding_energy_eV": {"r²SCAN": 538.22, "HSE06": 538.2, "PBEsol": 538.29}, "shifts": [{"from": "the substrate's own line", "eV": {"r²SCAN": 0.25, "HSE06": 0.25, "PBEsol": 0.35}, "initial-state_part_in_r²SCAN_eV": -0.14, "final-state_part_in_r²SCAN_eV": 0.39}, {"from": "free Si(nPr)(OMe)3's O bonded to C and Si", "eV": {"r²SCAN": 0.43, "HSE06": 0.45, "PBEsol": 0.4}, "initial-state_part_in_r²SCAN_eV": 0.83, "final-state_part_in_r²SCAN_eV": -0.4}], "in_r²SCAN": {"bader_charge_without_and_with_the_hole_e": [-1.39, -0.76], "species'_gain_of_bader_electrons_with_the_hole": 0.09, "range_of_the_like_atoms'_initial-state_shifts_from_this_one_eV": [0.0, 0.27], "correction_for_the_hole's_images_already_included_eV": 2.26}}, {"line": "O 1s", "atom": "O5", "which_is": "surface O bonded to Si, and to Si of the species", "atoms_like_it_with_itself": 1, "bond_lengths_ang": {"Si": [1.61], "species Si": [1.62]}, "height_over_the_clean_face's_outermost_heavy_atom_ang": -0.3, "binding_energy_eV": {"r²SCAN": 538.0, "HSE06": 537.96, "PBEsol": 537.98}, "shifts": [{"from": "the substrate's own line", "eV": {"r²SCAN": 0.03, "HSE06": 0.01, "PBEsol": 0.03}, "initial-state_part_in_r²SCAN_eV": 0.0, "final-state_part_in_r²SCAN_eV": 0.03}], "in_r²SCAN": {"bader_charge_without_and_with_the_hole_e": [-1.63, -0.91], "correction_for_the_hole's_images_already_included_eV": 2.06}}], "agreement_of_the_functionals": {"shifts_whose_sign_they_agree_on": 6, "shifts_whose_sign_they_disagree_on": 0, "other_shifts_within_0.1_eV_of_zero_in_one_or_more": 2, "their_mean_span": "0.05 eV, or 9% of the shifts' mean size"}, "clean_face's_top_atoms'_binding_energies_in_r²SCAN_eV": ["O bonded to H and Si, 0.3 Å deep: 538.52", "Si bonded to 4 O, 1.4 Å deep: 108.74", "O bonded to 2 Si, 1.3 Å deep: 538.13", "Si bonded to 4 O, 1.8 Å deep: 108.64", "O bonded to 2 Si, 1.9 Å deep: 538.04", "Si bonded to 4 O, 2.3 Å deep: 108.73", "O bonded to 2 Si, 2.9 Å deep: 537.98", "Si bonded to 4 O, 2.9 Å deep: 108.63"], "structure": {"about": "In Å, with z along the outward normal. The atoms with lines are numbered, and the rest of the species and the slab's nearest atoms follow.", "cell_ang": [[12.857, 0.0, 0.0], [-2.052, 12.692, 0.0], [0.0, 0.0, 21.0]], "atoms": ["Si1 0.00 0.00 0.00", "O2 0.73 1.46 0.10", "C3 0.86 -2.49 0.54", "O4 -1.18 -0.13 1.08", "O5 -0.64 -0.17 -1.48", "O 1.15 -1.11 0.28", "H 0.06 -2.57 1.27", "H 0.58 -3.00 -0.38", "H 1.77 -2.95 0.93", "C -2.52 0.34 0.90", "H -2.56 1.43 1.01", "H -2.91 0.06 -0.08", "H -3.14 -0.12 1.68", "H 1.67 1.44 -0.14", "Si -0.61 -0.80 -2.96", "H -0.19 2.80 -0.61", "H 2.71 -0.43 -0.72", "O 3.19 0.37 -0.95", "O 0.01 0.28 -3.98", "O -2.10 -1.24 -3.40", "O 0.27 -2.16 -2.98", "H -3.02 3.05 -1.14", "O -0.81 3.42 -1.05", "O 1.98 1.71 -2.87", "O 3.36 -3.30 -1.41", "Si 3.33 0.91 -2.48", "O -0.86 -4.52 -2.45", "Si 0.18 -3.72 -3.40", "O -3.40 0.97 -3.03", "O -4.56 -1.36 -2.44", "H 4.27 -3.18 -1.09", "O -3.94 3.04 -1.44", "O 1.66 -4.32 -3.17", "Si 0.80 1.70 -3.98", "Si -3.57 -0.58 -3.45"]}, "run_times": ["the ground state of a slab in VASP, in PBEsol and then r²SCAN and then HSE06, with its answer to a field (124 atoms): 1,146 s on 16 vCPUs (AMD EPYC).", "a core hole of a slab in VASP, in PBEsol and then r²SCAN and then HSE06, 5 runs (124 atoms): 455 to 997 s each on 16 vCPUs (AMD EPYC, Intel Xeon)."]}